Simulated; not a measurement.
{"series": "addition to dangling bonds, as the site changes (reaction: SiH₂(g) → SiH₂*; crystal: Ge; face: (001)-2×1; cover of the other sites: none)", "what_changes": "the site", "about": "These values are gathered from the members' own records, and the series may have further members that aren't given here. A pair of members is compared in the methods that have both. The methods disagree on it if two put it in opposite orders, each by more than any stated margin, and it's otherwise too close to tell if one is within that margin. Signs are counted likewise. A percentage is null where the mean size is within the margin. Agreement between methods doesn't show that they're right.", "quantities": [{"quantity": "the largest rise on the whole way from the reactants to the products, any desorption included, in eV", "methods_and_checks": ["Plane-wave PAW DFT on slabs in the DFT code, with no zero-point terms. A learned potential proposed the structures, r²SCAN+rVV10 converged them, and any other method is a single point on those. This sort of step missed our check against measurements. Against the measured activation energy of acetylene's sticking on Si(001), with zero-point terms added and the lowest of our mechanisms, r²SCAN+rVV10 was 0.50 eV too low (311% of its size). On the same structures the error was 0.48 eV (302%) in HSE06-D3(BJ), 0.41 eV (255%) in rev-vdW-DF2, 0.01 eV (6%) in RPBE. An apparent activation energy of sticking is only a rough measure of the saddle's energy from the gas. RPBE has no dispersion term, so can put a state that dispersion binds, as it does a large adsorbed molecule, far too high. The methods' agreement is therefore also counted without it."], "members": [{"member": "at neighbouring atoms of two dimers in one row (bare Ge and bare Ge)", "note": "No saddle was found. Its own record lists a doubt.", "r²SCAN+rVV10": 0.0}, {"member": "at the two atoms of one dimer (bare Ge and bare Ge)", "note": "No saddle was found. Its own record lists a doubt.", "r²SCAN+rVV10": 0.0}]}, {"quantity": "the reaction energy, in eV", "methods_and_checks": ["Plane-wave PAW DFT on slabs in the DFT code, with no zero-point terms. A learned potential proposed the structures, r²SCAN+rVV10 converged them, and any other method is a single point on those. This sort of step missed our check against measurements. Against the measured activation energy of acetylene's sticking on Si(001), with zero-point terms added and the lowest of our mechanisms, r²SCAN+rVV10 was 0.50 eV too low (311% of its size). On the same structures the error was 0.48 eV (302%) in HSE06-D3(BJ), 0.41 eV (255%) in rev-vdW-DF2, 0.01 eV (6%) in RPBE. An apparent activation energy of sticking is only a rough measure of the saddle's energy from the gas. RPBE has no dispersion term, so can put a state that dispersion binds, as it does a large adsorbed molecule, far too high. The methods' agreement is therefore also counted without it."], "members": [{"member": "at neighbouring atoms of two dimers in one row (bare Ge and bare Ge)", "note": "Its own record lists a doubt.", "r²SCAN+rVV10": -3.06, "HSE06-D3(BJ)": -3.01, "rev-vdW-DF2": -2.68, "RPBE": -2.33}, {"member": "at the two atoms of one dimer (bare Ge and bare Ge)", "note": "Its own record lists a doubt.", "r²SCAN+rVV10": -3.17, "HSE06-D3(BJ)": -3.1, "rev-vdW-DF2": -2.64, "RPBE": -2.31}], "agreement": {"margin": 0.03, "all methods but RPBE": {"on_each_member's_sign": {"agree": 2, "disagree": 0}, "on_each_pair's_order": {"agree": 0, "disagree": 1}}, "all methods": {"on_each_member's_sign": {"agree": 2, "disagree": 0}, "on_each_pair's_order": {"agree": 0, "disagree": 1}}, "HSE06-D3(BJ) against r²SCAN+rVV10": {"on_each_member's_sign": {"agree": 2, "disagree": 0}, "on_each_pair's_order": {"agree": 1, "disagree": 0}, "mean_difference": 0.06, "mean_absolute_difference_as_percent_of_the_mean_size": 1.9, "mean_absolute_difference_in_changes_between_members_as_percent_of_their_mean_size": 18.2}, "rev-vdW-DF2 against r²SCAN+rVV10": {"on_each_member's_sign": {"agree": 2, "disagree": 0}, "on_each_pair's_order": {"agree": 0, "disagree": 1}, "mean_difference": 0.455, "mean_absolute_difference_as_percent_of_the_mean_size": 14.6, "mean_absolute_difference_in_changes_between_members_as_percent_of_their_mean_size": 136.4}, "RPBE against r²SCAN+rVV10": {"on_each_member's_sign": {"agree": 2, "disagree": 0}, "on_each_pair's_order": {"agree": 0, "disagree": 0, "too_close_to_tell": 1}, "mean_difference": 0.795, "mean_absolute_difference_as_percent_of_the_mean_size": 25.5, "mean_absolute_difference_in_changes_between_members_as_percent_of_their_mean_size": 118.2}}}]}